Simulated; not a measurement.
{"formula": "BaTaSe3", "space_group": "P6_3/mmc", "property": "phonon-limited electrical resistivity", "method": {"name": "An attempt at harmonic phonons and their coupling to the electrons by linear response in r²SCAN, without spin–orbit coupling", "program": "dft", "known_error": "In our tests, several metals that have been made had an imaginary phonon in PBEsol, and of the 48 that didn't, three had one in r²SCAN."}, "notes": ["The second relaxation and the linear response have no dispersion forces."], "values": {"resistivity_300K_microohm_cm": null}, "structure": {"cell": {"a": 7.178, "c": 5.85}, "sites": [["Ba", "2c", "1/3", "2/3", 0.25], ["Ta", "2a", 0, 0, 0], ["Se", "6h", 0.8265, 0.653, 0.25]], "relaxed_in": "r²SCAN+rVV10", "starting_structure": "a calculated one from the Materials Project"}, "ground_state": {"method": "r²SCAN+rVV10", "program": "dft", "energy_above_hull_meV_per_atom": 0, "magnetic_order": "none"}, "notes_on_the_results": {"notes": ["No value is given. In r²SCAN it has an imaginary harmonic phonon, of 4.0i meV at Γ. The crystal may distort, or be held by its atoms' own motion, or the functional may be wrong. A mode this small can also come from too few k-points. In that phonon, Se has 100% of the atoms' mean square displacement. That displacement is 100% in the plane of a and b. Of the mean square motion between Se and its nearest neighbours (Ta), nearly all is across the bonds. The run stops at the first phonon past about 2.5i meV, so any that it hadn't reached may be more strongly imaginary. For the linear response, the crystal was first relaxed again in r²SCAN, where its volume is 2.2% larger. Spin–orbit coupling is left out, which may matter with Ta."]}, "run_times": {"this_property": ["r²SCAN single point, 2 runs (10 atoms): 16 s (4×4×4 k-mesh) and 16 s (441 k-points) on 4 vCPUs (AMD EPYC).", "r²SCAN relaxation (10 atoms, 189 k-points, 5 steps): 12 s on 16 vCPUs (AMD EPYC).", "r²SCAN DFPT electron–phonon coupling with its ground state, Boltzmann resistivity and Eliashberg equations, stopped early after an imaginary phonon (10 atoms, 6×6×6 k-mesh, 2×2×2 q-mesh): 7.9 min on 60 vCPUs (AMD EPYC).", "Together these used 8.0 vCPU-hours."]}}